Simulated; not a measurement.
{"formula": "Sr3Pd2Sn7", "space_group": "Cmmm", "property": "optical response and colour of a metal", "method": {"name": "r²SCAN", "program": "dft", "known_error": "In our tests on 21 metals, its reflectance near 633 nm missed the measured one by 4 percentage points in the median, but by 19 to 28 in copper, TiN and AuAl₂, and in an earlier test by 38 in VN."}, "notes": ["The spectrum is that of independent particles, without local fields or spin–orbit coupling. The free electrons' damping isn't calculated, but taken as 0.1 eV. The transitions between bands are smeared by 0.1 eV, and their lifetimes, which would smooth peaks and dips, are left out.", "A reflectance is a flat surface's at normal incidence, and the colour is that of its mirror reflection in daylight. They and ε are means over polarisations. The film is free-standing and has that mean ε, and the sunlight is AM1.5G. The sphere is far smaller than the wavelength, and a value for a range is a mean over photon energy. The dip is the lowest clear local minimum from 390 to 750 nm, and its place is only rough.", "The lowest plasmon is taken as the first energy at which ε₁ rises through zero with an ε₂ under 2, or under 5 if that zero is sharp. The strongest peak of energy loss can lie far higher. Over 8 eV ε₁ often grazes zero, so the plasmon can be many eV wide, and another zero could have counted. Its energy hasn't been tested against measurement."], "values": {"unscreened_plasma_energy_of_free_electrons_eV": 4.45, "least_unscreened_plasma_energy_over_polarisations_eV": 2.8, "polarisation_of_plasmon_and_onset": "along c", "lowest_plasmon_eV": 12.1, "interband_onset_eV": null, "reflectance_percent": {"450 nm": 50, "550 nm": 55, "633 nm": 58, "650 nm": 59}, "permittivity_at_633_nm": {"ε1": -5.3, "ε2": 15}, "dip_in_reflectance": {"wavelength_nm": 470, "reflectance_percent": 49}, "interband_ε2": {"0.5 eV": 72, "0.75 eV": 38, "1 eV": 31, "1.25 eV": 27, "1.5 eV": 21, "2 eV": 14, "3 eV": 13, "5 eV": 5.3}, "plasmonic_quality_−ε1/ε2_at_633_nm": 0.36, "colour_CIELAB": {"L*": 79, "a*": 1, "b*": 5, "C*": 5}, "sunlight_absorbed_by_an_opaque_piece_percent": 37, "daylight_through_a_10_nm_film_percent": 30, "width_of_hyperbolic_range_eV": 0.0, "absorption_of_a_small_sphere_in_water_um2_per_um3": {"400 to 700 nm": 20, "700 to 1350 nm": 5.3}, "mean_interband_ε2_from_800_to_2500_nm": 35}, "structure": {"cell": {"a": 4.689, "b": 28.96, "c": 4.785}, "sites": [["Sr", "2a", 0, 0, 0], ["Sr", "4j", 0, 0.3187, 0.5], ["Pd", "4i", 0, 0.1299, 0], ["Sn", "2c", 0.5, 0, 0.5], ["Sn", "4i", 0, 0.2208, 0], ["Sn", "4i", 0, 0.4151, 0], ["Sn", "4j", 0, 0.0855, 0.5]], "relaxed_in": "r²SCAN", "starting_structure": "a calculated one from the Alexandria database"}, "ground_state": {"method": "r²SCAN", "program": "dft", "energy_above_hull_meV_per_atom": 34, "magnetic_order": "none"}, "notes_on_the_results": {"notes": ["The free electrons' plasma energy is 4.45 eV (5.0 along a, 2.8 along b and 5.2 along c). The plasmon is given for light polarised along c, where the crystal conducts best. With the transitions between bands, the lowest plasmon lies at 12.10 eV, where that polarisation's ε₁ rises through zero and ε₂, with the free electrons' part, is 0.48.", "For light polarised along c, the ε₂ of the transitions between bands is already over 1 at 0.3 eV, the lowest energy that is looked at, so no onset is given. A clear window, in which it stays under 1 just above the plasmon, is looked for only where the plasmon lies under 5 eV.", "At 633 nm, depending on the polarisation, it reflects 55% along a, 57% along b and 61% along c, a contrast of 7 points by the unrounded values.", "The absorption of a small sphere of it in water has no strong, clear peak between 0.5 and 5 eV, but rises to 94 μm² per μm³ by 5 eV. The sphere's plasmon needs ε₁ near −3.5 and a small ε₂.", "From 0.68 eV to 1.06 eV, ε₁ is negative for one polarisation and positive for another. But to count as hyperbolic it has to be larger in size than ε₂ in both, and no such range is 0.05 eV wide. Within that stretch it comes nearest at 0.92 eV, where ε is −34 + 30i along a, 6.5 + 47i along b and −33 + 22i along c."]}, "run_times": {"this_property": ["r²SCAN single point with independent-particle optics (12 atoms, 243 k-points, 198 bands, k·p interpolation between the k-points): 4.2 min on 4 vCPUs (AMD EPYC)."]}}